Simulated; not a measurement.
{"formula": "Ba5Pt2O9", "space_group": "P321", "property": "point defect", "of": {"defect": "O vacancy", "site": ["O", "6g", 0.1764, 0.4938, 0.4664]}, "method": {"name": "r²SCAN supercell at one k-point, searched from several starting structures in PBEsol, corrected for its size, and set against HSE06's band edges", "program": "VASP 6.6.1, with our DFT code for the band edges and the permittivity, and pydefect 0.10.1 for the correction", "known_error": "Seven anion vacancies' levels were 0.6 eV from measured ones on average; formation energies were 0.5 eV off for Schottky and Frenkel pairs, nearly all in halides, and a like calculation of neutral oxygen vacancies was 0.8 eV off."}, "notes": ["O₂ is taken as no richer than at 1000 K and 1 bar, and all else is at 0 K.", "In such a compound of Pt, HSE06's gap may be too wide as well as too narrow, and the levels' depths err with it. The edges' error also passes into the formation energies of charged states, and of those with a shallow or localised carrier.", "The remaining notes are on the crystal's structure and ground state.", "In our tests on compounds of Rh, Ir, Pd, Pt or Au with oxygen or a halogen, the gap in r²SCAN was typically 30 to 50% narrower than HSE06's, which may itself be too wide.", "With spin–orbit coupling a gap in r²SCAN is usually too narrow, so it needn't be nearer the real one than the gap without."], "caution": "Some of these results are doubtful; see the notes after them.", "structure": {"cell": {"a": 10.188, "c": 8.926}, "sites": [["Ba", "1a", 0, 0, 0], ["Ba", "2d", "1/3", "2/3", 0.2466], ["Ba", "3e", 0.6339, 0, 0], ["Ba", "3f", 0.6697, 0, 0.5], ["Ba", "6g", 0.0313, 0.3347, 0.7361], ["Pt", "2c", 0, 0, 0.3458], ["Pt", "2d", "1/3", "2/3", 0.5912], ["Pt", "2d", "1/3", "2/3", 0.9001], ["O", "3f", 0.1484, 0, 0.5], ["O", "6g", 0.0069, 0.8329, 0.2215], ["O", "6g", 0.1718, 0.6497, 0.7458], ["O", "6g", 0.1754, 0.4897, 0.0251], ["O", "6g", 0.1764, 0.4938, 0.4664]], "relaxed_in": "r²SCAN", "starting_structure": "a calculated one from the Materials Project"}, "values": {"host_band_gap_eV": 3.67, "stable_charges": [1, 0], "further_charges_may_be_stable": true, "transition_levels": [{"charges": "+1/0", "above_valence_band_eV": 1.0, "below_conduction_band_eV": 2.67}], "formation_energy_with_fermi_level_at_valence_band_top_eV": {"+1": 0.16, "0": 1.16}, "formation_energy_with_fermi_level_in_mid_gap_eV": 1.16, "growth_for_these_energies": {"favours_the_defect": "most", "chemical_potentials_from_elements_at_0_K_eV": {"O": -1.5}, "in_equilibrium_with": ["solid Ba₄PtO₆ from the Materials Project", "solid Ba₂PtO₃ (structure by analogy)"]}, "opposite_growth": {"chemical_potentials_from_elements_at_0_K_eV": {"O": -1.1}, "in_equilibrium_with": ["O₂ gas at 1000 K and 1 bar"], "adds_to_formation_energy_eV": 0.4}, "unpaired_electrons": {"+1": 1, "0": 0}, "capture_of_a_carrier": {"charge_before": 1, "captures": "electron", "zero_phonon_line_eV": 2.67, "relaxation_energy_eV": 0.56, "mean_phonon_energy_meV": 55, "huang_rhys_factor": 10.1, "classical_barrier_to_nonradiative_capture_eV": 1.99, "emission_peak_if_radiative_eV": 2.11, "emission_width_at_300_K_eV": 0.47}}, "ground_state": {"method": "r²SCAN", "program": "our DFT code", "energy_above_hull_meV_per_atom": 0, "magnetic_order": "none"}, "notes_on_the_results": {"notes": ["Charges from +2 to 0 were calculated, in a supercell of 96 atoms whose images lie 10.2 Å apart. There, at one mean-value k-point, away from Γ, VASP relaxed six defect structures with PBEsol, and then, with r²SCAN, the best at each charge that the defect held. A relaxation stops, often at its first step in the second functional, once it is predicted to gain under 4 meV more in the first or 8 meV in the second, and that gain is counted. One that runs out of steps may have up to 50 meV left. The size correction (after Kumagai and Oba) uses a static permittivity of 16.1 to 19.2 by axis. Of three sites it is on the one that is lowest at a charge of +2, by 0.14 and 0.29 eV in PBEsol. Its other charges were started only there, and on another site its levels may differ. Of the five sites that O has, only three were calculated.", "Aligned by the mean electrostatic potential, HSE06's valence-band top lies 0.85 eV below r²SCAN's, and its conduction-band bottom 0.47 eV above r²SCAN's, whose gap is 2.35 eV with the supercell's settings. These values leave out spin–orbit coupling, which narrows the ground state's gap by 0.12 eV. Unless it is said below, a deep level stays put while those edges move, so its depth changes by that edge's shift.", "At a charge of +1, with one unpaired electron and 40% of the atoms' spin on one Pt, its nearest Pt (at first 2.02 Å away) moves about 0.15 Å inwards. At a charge of 0, its nearest Pt (at first 2.02 Å away) moves about 0.25 Å inwards.", "At a charge of +1 the defect can capture an electron from the conduction-band bottom, which frees 2.67 eV. The atoms then move, by 2.6 amu^½ Å in mass-weighted distance, and give 0.56 eV to phonons, so the emission peaks at 2.11 eV. Of that relaxation, 0.21 eV is the correction for the cell's size, mostly for the ions' polarisation beyond it. The motion and its forces are only those within the cell. By the forces that set off that motion, the phonons' mean energy is 55 meV, and so the Huang–Rhys factor is 10. That makes the band 0.41 eV wide at half its height in the cold, and 0.47 eV at 300 K. The two states' parabolas cross 2.0 eV up, which is the classical barrier to capture without light. Any error in HSE06's gap passes into these energies. Stiff modes rule the phonons' mean energy, so the Huang–Rhys factor is a lower bound. The electron is taken from its band's edge, though by this method it first traps itself in this crystal, by 1.12 eV, which would lower the zero-phonon line by as much. In our tests in GaN, this method's emission peaks were 0.15 to 0.9 eV too low.", "No run was made at a negative charge, since the search stops where PBEsol shows no level of the defect's own for more electrons, so such a state isn't ruled out.", "These numbers aren't settled, and are only for information. With the Fermi level at the valence-band top, the formation energy came out at 1.25 eV at a charge of +2.", "The remaining notes are on the crystal's structure and ground state.", "The ground state's band edges weren't searched for again with spin–orbit coupling, so its gap with that may be too wide."]}, "run_times": {"this_property": ["Our DFT code, r²SCAN single point (48 atoms, 18 k-points): 55 s on 4 vCPUs (AMD EPYC).", "Our DFT code, HSE06 single point with band energies (48 atoms, 18 k-points, bands at 1 k-point): 6.2 min on 32 vCPUs (AMD EPYC).", "Our DFT code, r²SCAN single point with band energies (48 atoms, 36 k-points, bands at 4 k-points): 20 s on 16 vCPUs (AMD EPYC).", "Our DFT code, r²SCAN DFPT Γ-point phonons, permittivity and Born charges with their ground state (48 atoms, 3×3×3 k-mesh, further k-points of its own for the field's response): 7.3 min on 16 vCPUs (AMD EPYC).", "pydefect, finite-size charge corrections, 8 runs: 2 to 4 s each on 4 vCPUs (AMD EPYC), summing to 22 s.", "Its runs, timed or not, include those on the perfect crystal, and any on an element, but not those behind its hull of competing phases."]}}